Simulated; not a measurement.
{"material": "amorphous Be₀.₅Si₀.₅O₁.₂₉N₀.₁₄ on Si", "family": "amorphous insulators on silicon, germanium and other cubic channels", "design": {"channel": "Si", "host": "Be", "guest": "Si", "share": 0.5, "nitrogen": 0.1}, "what": "one cell of amorphous Be₀.₅Si₀.₅O₁.₂₉N₀.₁₄", "formula": "Be27N8O69Si27", "method": "Quenched from the melt with the learned potential PET-MAD, which also gave the vibrations, and relaxed with its cell in r²SCAN (our DFT code). The gap with vibrations is from one snapshot, so its difference from the gap at rest is noisy. A gap is at Γ. It passes over one filled level for every 20 anions, and up to as many empty ones that are spread over fewer than ten atoms. The optical permittivity is from r²SCAN in VASP.", "check_against_measurements": {"summary": "This method failed its check, against internal photoemission from one group on 12 channels and photoemission from seven groups on silicon. Between channels, a change in the insulator's conduction edge over the channel's valence edge was 0.68 eV off (root mean square), where 0.5 was allowed and predicting no change gives 0.70. A change of insulator was 0.69 eV off for electrons, against 0.64, and 0.87 for holes, against 0.92. Without silica, both were about twice as far off as predicting no change. Against internal photoemission, the conduction edges of insulators other than silica lay 0.5 eV too low on silicon, on average, and 0.5 eV too high on germanium. Barriers for holes were 0.7 eV too high on average, and Al₂O₃'s and HfO₂'s on silicon 0.9 to 2.3 eV too high. Nine of the alloy channels weren't compared, SiGe among them. The channel's gap, which the barrier for electrons subtracts, is unchecked, as are the density, the permittivity and the bonds.", "properties": {}}, "caveats": ["By our own rule, a cell is partly crystallised if its cations' strongest Bragg peak is over half a perfect crystal's. Glassy ones have 0.15 to 0.4 of it, and some lie between.", "The hybrid's gaps of these glasses can miss those of real films by about 2 eV either way. Silica's is 9.9 eV against a measured 8.9 (Afanas'ev and Stesmans, 2000)."], "quench_ps": 14.1, "partly_crystallised": false, "density_g_cm3": 2.425, "optical_permittivity_zz": 2.528, "gap_ev": {"r2scan": 5.321, "hse06": 6.353, "dielectric_dependent_pbe0": 8.5, "dielectric_dependent_pbe0_with_vibrations": 7.851}, "cations": {"Be": {"anions_around": 3.333, "median_bond_angstrom": 1.623}, "Si": {"anions_around": 4.0, "median_bond_angstrom": 1.636}}, "largest_force_left_ev_angstrom": 0.014, "structure_from_learned_potential": {"lattice_angstrom": [[11.505, 0.0, 0.0], [0.0, 11.505, 0.0], [0.0, 0.0, 11.505]], "sites_fractional": [["O", 0.6562, 0.422, 0.5859], ["Si", 0.0867, 0.5842, 0.5482], ["O", 0.7498, 0.2551, 0.7194], ["O", 0.9342, 0.2986, 0.872], ["Si", 0.501, 0.6512, 0.3652], ["N", 0.6569, 0.0486, 0.952], ["Be", 0.822, 0.6527, 0.4399], ["O", 0.1252, 0.857, 0.7201], ["Be", 0.2592, 0.5575, 0.3599], ["O", 0.5448, 0.8373, 0.9341], ["O", 0.2315, 0.8125, 0.9594], ["Si", 0.12, 0.7314, 0.9528], ["O", 0.3206, 0.1603, 0.7397], ["N", 0.5376, 0.2565, 0.8991], ["Be", 0.5975, 0.1316, 0.8506], ["Si", 0.8239, 0.3554, 0.7902], ["N", 0.7074, 0.9226, 0.3707], ["O", 0.7931, 0.7105, 0.2994], ["O", 0.1621, 0.2215, 0.3072], ["Be", 0.4853, 0.82, 0.1892], ["O", 0.0888, 0.1561, 0.9471], ["Si", 0.6153, 0.3681, 0.952], ["O", 0.0123, 0.1513, 0.4669], ["Si", 0.016, 0.7704, 0.732], ["O", 0.7489, 0.0279, 0.1658], ["O", 0.5145, 0.1959, 0.1274], ["Si", 0.4143, 0.8619, 0.4761], ["Si", 0.1421, 0.3579, 0.2855], ["Be", 0.6928, 0.8011, 0.3128], ["O", 0.8972, 0.3753, 0.0867], ["O", 0.1944, 0.6265, 0.251], ["Be", 0.365, 0.8298, 0.7063], ["O", 0.3046, 0.8771, 0.5685], ["Be", 0.0072, 0.0846, 0.0242], ["Si", 0.5712, 0.2378, 0.3926], ["Si", 0.9522, 0.5242, 0.3504], ["O", 0.0851, 0.8506, 0.5001], ["O", 0.8221, 0.6978, 0.0592], ["Si", 0.1398, 0.1454, 0.423], ["Be", 0.5615, 0.9544, 0.6585], ["O", 0.4409, 0.2744, 0.4192], ["Si", 0.2879, 0.9854, 0.2832], ["Be", 0.0722, 0.6694, 0.2107], ["Be", 0.5666, 0.5028, 0.5405], ["O", 0.6962, 0.9229, 0.6167], ["Si", 0.2292, 0.3653, 0.0411], ["O", 0.5907, 0.5475, 0.4063], ["O", 0.3792, 0.7534, 0.1373], ["N", 0.4457, 0.7213, 0.4798], ["Be", 0.6916, 0.4769, 0.3285], ["O", 0.7611, 0.7116, 0.5422], ["O", 0.3499, 0.5039, 0.8254], ["O", 0.1579, 0.0469, 0.6122], ["O", 0.1934, 0.0213, 0.3809], ["Si", 0.7234, 0.3019, 0.5851], ["O", 0.8172, 0.5105, 0.3964], ["Be", 0.941, 0.3964, 0.5914], ["Si", 0.7801, 0.0287, 0.0282], ["Be", 0.6471, 0.9358, 0.4901], ["Si", 0.4179, 0.5882, 0.7354], ["Be", 0.8705, 0.7901, 0.9778], ["Be", 0.2284, 0.5105, 0.8964], ["Be", 0.3474, 0.6464, 0.5557], ["O", 0.1593, 0.3696, 0.9101], ["O", 0.8553, 0.3029, 0.5264], ["Si", 0.0788, 0.8791, 0.1671], ["Be", 0.319, 0.6551, 0.208], ["O", 0.0365, 0.8072, 0.2793], ["O", 0.069, 0.7547, 0.088], ["O", 0.3278, 0.9351, 0.7767], ["O", 0.0564, 0.6508, 0.6704], ["O", 0.6436, 0.2112, 0.5111], ["Si", 0.5399, 0.9688, 0.9925], ["O", 0.7102, 0.7625, 0.775], ["O", 0.3016, 0.4855, 0.0241], ["O", 0.2244, 0.6025, 0.4981], ["O", 0.507, 0.8358, 0.7082], ["Be", 0.8916, 0.2691, 0.0064], ["Be", 0.4133, 0.491, 0.9497], ["Si", 0.728, 0.0474, 0.3033], ["O", 0.391, 0.5882, 0.3011], ["O", 0.3614, 0.0876, 0.2344], ["N", 0.1292, 0.3834, 0.1434], ["O", 0.7344, 0.4076, 0.8841], ["Si", 0.2094, 0.1693, 0.6553], ["O", 0.6313, 0.3366, 0.3031], ["O", 0.6811, 0.3294, 0.0776], ["Be", 0.9999, 0.4461, 0.1347], ["O", 0.0571, 0.449, 0.559], ["Si", 0.4453, 0.1987, 0.001], ["O", 0.11, 0.2426, 0.7247], ["O", 0.3208, 0.2602, 0.0321], ["Si", 0.394, 0.0515, 0.801], ["O", 0.3326, 0.6923, 0.6913], ["O", 0.2321, 0.2219, 0.5189], ["O", 0.2501, 0.4128, 0.3626], ["Si", 0.8244, 0.6338, 0.1814], ["N", 0.9614, 0.572, 0.2065], ["Be", 0.7748, 0.4144, 0.1187], ["O", 0.8848, 0.4401, 0.703], ["N", 0.4215, 0.0588, 0.9501], ["Be", 0.2925, 0.8302, 0.0728], ["O", 0.3744, 0.8909, 0.3429], ["O", 0.5661, 0.7457, 0.2754], ["Be", 0.0354, 0.7742, 0.4088], ["O", 0.1391, 0.6019, 0.9154], ["O", 0.524, 0.6389, 0.8126], ["N", 0.9942, 0.6381, 0.4391], ["O", 0.9979, 0.7652, 0.8778], ["O", 0.9001, 0.8274, 0.6818], ["O", 0.2221, 0.9075, 0.1773], ["O", 0.877, 0.1373, 0.0181], ["O", 0.7342, 0.5196, 0.1916], ["O", 0.8115, 0.145, 0.3538], ["Be", 0.4913, 0.0823, 0.2074], ["Be", 0.6059, 0.2833, 0.1765], ["O", 0.5123, 0.9552, 0.5195], ["Si", 0.077, 0.2621, 0.8601], ["Be", 0.3174, 0.3101, 0.4315], ["O", 0.4493, 0.5317, 0.6092], ["Be", 0.8922, 0.1971, 0.4419], ["O", 0.5291, 0.061, 0.746], ["O", 0.0177, 0.399, 0.3414], ["O", 0.5343, 0.4743, 0.9863], ["Si", 0.7661, 0.8018, 0.6481], ["O", 0.5884, 0.1168, 0.3119], ["O", 0.5183, 0.9455, 0.1343], ["Si", 0.1654, 0.9075, 0.5951], ["O", 0.0254, 0.9926, 0.1169], ["Si", 0.575, 0.7701, 0.8129], ["O", 0.8471, 0.9158, 0.9828]]}, "structure_after_r2scan": {"lattice_angstrom": [[11.428, -0.04, 0.128], [-0.04, 11.528, -0.312], [0.128, -0.312, 11.535]], "sites_fractional": [["O", 0.6569, 0.4355, 0.5873], ["Si", 0.0879, 0.5889, 0.5436], ["O", 0.7481, 0.2651, 0.7136], ["O", 0.9303, 0.287, 0.872], ["Si", 0.5033, 0.6513, 0.3591], ["N", 0.6563, 0.0444, 0.9541], ["Be", 0.8216, 0.6561, 0.4382], ["O", 0.1201, 0.8684, 0.7236], ["Be", 0.2613, 0.5577, 0.3538], ["O", 0.5351, 0.836, 0.9333], ["O", 0.2401, 0.7944, 0.9562], ["Si", 0.1214, 0.7212, 0.9507], ["O", 0.3226, 0.1605, 0.7413], ["N", 0.5407, 0.2525, 0.9038], ["Be", 0.5989, 0.1259, 0.8555], ["Si", 0.8285, 0.3556, 0.7933], ["N", 0.7084, 0.9285, 0.3736], ["O", 0.7968, 0.7141, 0.3037], ["O", 0.1564, 0.2191, 0.3098], ["Be", 0.4899, 0.8173, 0.1861], ["O", 0.086, 0.1492, 0.9441], ["Si", 0.6136, 0.3713, 0.9519], ["O", 0.0091, 0.1552, 0.4741], ["Si", 0.0153, 0.7762, 0.7355], ["O", 0.7459, 0.0193, 0.1661], ["O", 0.5145, 0.1958, 0.1325], ["Si", 0.4137, 0.8623, 0.4766], ["Si", 0.1406, 0.3538, 0.2857], ["Be", 0.6958, 0.8046, 0.3141], ["O", 0.8965, 0.3709, 0.0865], ["O", 0.1984, 0.6252, 0.2485], ["Be", 0.3597, 0.8292, 0.7076], ["O", 0.3029, 0.8746, 0.5713], ["Be", 0.008, 0.0773, 0.0259], ["Si", 0.573, 0.2438, 0.3922], ["Si", 0.9522, 0.5247, 0.3479], ["O", 0.0836, 0.8511, 0.5031], ["O", 0.8294, 0.6986, 0.0643], ["Si", 0.1367, 0.147, 0.4251], ["Be", 0.5595, 0.9499, 0.6622], ["O", 0.4424, 0.2839, 0.4196], ["Si", 0.2888, 0.9836, 0.2861], ["Be", 0.0769, 0.6676, 0.2102], ["Be", 0.5662, 0.5088, 0.5355], ["O", 0.6961, 0.9242, 0.6223], ["Si", 0.2302, 0.366, 0.0419], ["O", 0.5911, 0.5504, 0.4028], ["O", 0.3843, 0.747, 0.1349], ["N", 0.4444, 0.7222, 0.4755], ["Be", 0.6935, 0.4795, 0.3261], ["O", 0.7596, 0.714, 0.5427], ["O", 0.3428, 0.5004, 0.818], ["O", 0.1609, 0.049, 0.6094], ["O", 0.1862, 0.0206, 0.3789], ["Si", 0.723, 0.3148, 0.584], ["O", 0.8155, 0.514, 0.3927], ["Be", 0.9472, 0.4003, 0.5948], ["Si", 0.7784, 0.0231, 0.0289], ["Be", 0.6501, 0.9401, 0.4956], ["Si", 0.4079, 0.5867, 0.7301], ["Be", 0.8759, 0.7867, 0.9807], ["Be", 0.2215, 0.5003, 0.8938], ["Be", 0.3474, 0.6472, 0.5516], ["O", 0.1591, 0.3616, 0.9133], ["O", 0.8559, 0.3146, 0.524], ["Si", 0.0818, 0.8766, 0.1684], ["Be", 0.3242, 0.6493, 0.2024], ["O", 0.0401, 0.8074, 0.2802], ["O", 0.0732, 0.7497, 0.0876], ["O", 0.3228, 0.9375, 0.7792], ["O", 0.0585, 0.6579, 0.6681], ["O", 0.6428, 0.2217, 0.5098], ["Si", 0.5355, 0.9685, 0.9935], ["O", 0.7039, 0.762, 0.7736], ["O", 0.2981, 0.4879, 0.0195], ["O", 0.226, 0.606, 0.4915], ["O", 0.5026, 0.8325, 0.7077], ["Be", 0.8911, 0.2608, 0.007], ["Be", 0.4098, 0.4956, 0.9413], ["Si", 0.7281, 0.0484, 0.3043], ["O", 0.396, 0.584, 0.2919], ["O", 0.3614, 0.0881, 0.2434], ["N", 0.1291, 0.3784, 0.1456], ["O", 0.7378, 0.4101, 0.8897], ["Si", 0.2146, 0.171, 0.6545], ["O", 0.6362, 0.3378, 0.3029], ["O", 0.6741, 0.3374, 0.0773], ["Be", 0.0005, 0.4412, 0.1364], ["O", 0.0612, 0.454, 0.5557], ["Si", 0.4479, 0.1991, 0.0066], ["O", 0.1107, 0.2418, 0.7252], ["O", 0.3249, 0.2647, 0.0373], ["Si", 0.3917, 0.0531, 0.8045], ["O", 0.3253, 0.6919, 0.6909], ["O", 0.2341, 0.2232, 0.5194], ["O", 0.2502, 0.412, 0.3599], ["Si", 0.8292, 0.6352, 0.1831], ["N", 0.9642, 0.5705, 0.2061], ["Be", 0.7744, 0.4178, 0.114], ["O", 0.8995, 0.4389, 0.7152], ["N", 0.4201, 0.0595, 0.9534], ["Be", 0.2981, 0.8196, 0.0709], ["O", 0.3741, 0.8935, 0.3467], ["O", 0.5696, 0.7462, 0.2727], ["Be", 0.0368, 0.7743, 0.4084], ["O", 0.1284, 0.5891, 0.9117], ["O", 0.5148, 0.6375, 0.8077], ["N", 0.996, 0.6392, 0.4381], ["O", 0.002, 0.7637, 0.8801], ["O", 0.8974, 0.8299, 0.6913], ["O", 0.2269, 0.9027, 0.1764], ["O", 0.8772, 0.131, 0.0243], ["O", 0.7349, 0.5242, 0.1899], ["O", 0.8148, 0.1488, 0.3493], ["Be", 0.4913, 0.0831, 0.2105], ["Be", 0.6063, 0.2861, 0.1768], ["O", 0.5128, 0.9541, 0.5258], ["Si", 0.075, 0.2538, 0.8614], ["Be", 0.3167, 0.3146, 0.4301], ["O", 0.4432, 0.5336, 0.6], ["Be", 0.8928, 0.2036, 0.4406], ["O", 0.5288, 0.0582, 0.7501], ["O", 0.0137, 0.3983, 0.3389], ["O", 0.5306, 0.4793, 0.978], ["Si", 0.7645, 0.8044, 0.6519], ["O", 0.5886, 0.1183, 0.3132], ["O", 0.5145, 0.9453, 0.1344], ["Si", 0.1638, 0.9095, 0.5979], ["O", 0.0304, 0.9869, 0.1156], ["Si", 0.5673, 0.7681, 0.8099], ["O", 0.8473, 0.9106, 0.979]]}, "run_times": ["r²SCAN and HSE06 on the channel's crystal in our DFT code (8 atoms): 26 s on 16 vCPUs (Intel Xeon).", "melt, quench and vibrations of the glass with PET-MAD, 6 runs (131 atoms): 1,897 to 3,023 s each on 4 vCPUs (AMD EPYC, Intel Xeon).", "r²SCAN relaxation of the glass in our DFT code, 6 runs (131 atoms): 101 to 487 s each on 16 vCPUs (AMD EPYC, Intel Xeon).", "levels of the glass in our DFT code, once with HSE06 and twice with dielectric-dependent PBE0, 6 runs (131 atoms): 268 to 465 s each on 16 vCPUs (AMD EPYC, Intel Xeon).", "melt and quench of the insulator on the channel with PET-MAD, 10 runs (249 atoms): 627 to 3,431 s each on 16 vCPUs (AMD EPYC, Intel Xeon).", "r²SCAN relaxation of the stack in our DFT code, 10 runs (249 atoms): 78 to 271 s each on 16 vCPUs (AMD EPYC, Intel Xeon)."]}